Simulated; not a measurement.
{"formula": "BaMg", "space_group": "Imma", "property": "plasma frequency and Fermi velocity", "method": {"name": "r²SCAN", "program": "The DFT code and BoltzTraP2 26.3.1", "known_error": "In our tests on 28 metals, its plasma frequencies missed the measured ones by 13% in the median and were mostly too high, most of all in the magnets Fe and FeSn, at 1.7 and 2.6 times the measured."}, "notes": ["BoltzTraP2 interpolated the bands from 520 irreducible k-points. The sums over the Fermi surface are at 300 K, without spin–orbit coupling. The plasma frequency is Drude's, unscreened. All electrons are taken to have one mean free path λ, which isn't calculated. Correlations that make electrons heavier are left out."], "structure": {"cell": {"a": 4.164, "b": 6.271, "c": 12.584}, "sites": [["Ba", "4e", 0, 0.25, 0.0973], ["Mg", "4e", 0, 0.25, 0.6611]], "relaxed_in": "r²SCAN", "starting_structure": "a calculated one from the Alexandria database"}, "values": {"plasma_frequency_eV": 3.4, "rms_fermi_velocity_1e5_m_per_s": 4.1, "resistivity_times_mean_free_path_1e-16_ohm_m2": 19.1, "lowest_plasma_frequency_eV": 3.06, "highest_plasma_frequency_eV": 3.9, "resistivity_times_mean_free_path_along_best_axis_1e-16_ohm_m2": 15.6, "resistivity_times_mean_free_path_along_worst_axis_1e-16_ohm_m2": 21.6}, "ground_state": {"method": "r²SCAN", "program": "dft", "energy_above_hull_meV_per_atom": 46, "magnetic_order": "none"}, "notes_on_the_results": {"notes": ["The plasma frequency is 3.90 eV along a, 3.18 along c and 3.06 along b, with a root mean square of 3.40. On their own k-mesh, these sums have 1.08 states per eV and atom at the Fermi level.", "The resistivity times λ is 15.6 × 10⁻¹⁶ Ω m² along a, 21.3 along c and 21.6 along b, with a harmonic mean of 19.1.", "The remaining notes are on the crystal's structure and ground state.", "Another structure of this formula, one built by analogy with a form of BaZn, in space group Pm-3m, lies 27 meV per atom below the crystal."]}, "run_times": {"this_property": ["r²SCAN single point with band energies, 2 runs (4 atoms, 320 k-points): 12 s (bands at 77 k-points) and 15 s (bands at 210 k-points) on 4 vCPUs (Intel Xeon).", "r²SCAN single point with band energies, 3 runs (4 atoms, 320 k-points): from 7 s to 11 s (both of those: bands at 320 k-points) on 16 vCPUs, summing to 27 s.", "BoltzTraP2, band interpolation and Boltzmann transport, 3 runs (4 atoms, 4 bands): from 4 s (77 irreducible k-points) to 5 s (520 irreducible k-points) on 4 vCPUs (AMD EPYC), summing to 13 s.", "Together these used 9.9 vCPU-minutes."]}}